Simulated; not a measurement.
{"formula": "La3NpP2N8", "space_group": "P-3m1", "property": "relaxed structure and formation energy", "method": {"name": "r²SCAN", "program": "dft", "known_error": "On compounds of Pa to Cm in our tests, with or without rVV10, it missed over 50 measured formation enthalpies by 0.07 to 0.08 eV per atom and 147 volumes by 2.2% on average."}, "notes": ["A learned potential took the relaxation's first steps, and DFT finished it. No distortion of lower symmetry was looked for, except any that an order of spins or orbitals brings, so the crystal may be unstable against one.", "The values with spin–orbit coupling rest on a further run, with no atom moved and the spins started along c. All the others leave it out. With Pa to Cm we haven't tested the coupling's effect on the formation energy against measurement, and it can differ much between functionals and between programs.", "The hull is built from a list of measured and predicted phases of these elements, in the same method. Most of those were relaxed by a learned potential and then loosely by DFT, which in a few left the potential's cell as it was.", "In our tests the cohesive energies of Th to Cm missed by up to 1 eV per atom.", "A label such as La1 counts that element's sites, in the structure's order.", "Our list of phases has no other structure of this formula, so none was compared.", "A partly filled 5f shell has several states in r²SCAN, and a calculation can end in one that is up to 0.1 eV per atom above the lowest, with another gap and another ranking of the magnetic orders.", "The moments on neptunium are the spins alone, without the orbital moment, which opposes the spin and is usually as large or larger. The real moments on neptunium, and their order, may be quite different, or they may vanish.", "Neptunium has no stable isotope, so this crystal is radioactive.", "Its two gaps alone don't show whether spin–orbit coupling has inverted the bands.", "r²SCAN can choose the wrong magnetic order, or give one to a crystal that really has none."], "caution": "Some of these results are doubtful; see the notes after them.", "structure": {"cell": {"a": 5.63, "c": 7.103}, "sites": [["La", "1a", 0, 0, 0], ["La", "2d", "1/3", "2/3", 0.3216], ["Np", "1b", 0, 0, 0.5], ["P", "2d", "1/3", "2/3", 0.7862], ["N", "2d", "1/3", "2/3", 0.0106], ["N", "6i", 0.1771, 0.8229, 0.694]], "relaxed_in": "r²SCAN", "before_relaxation": {"source": "a calculated one from the Alexandria database", "space_group": "P-3m1", "cell": {"a": 5.655, "c": 7.11}, "sites": [["La", "1a", 0, 0, 0], ["La", "2d", "1/3", "2/3", 0.3227], ["Np", "1b", 0, 0, 0.5], ["P", "2d", "1/3", "2/3", 0.7863], ["N", "2d", "1/3", "2/3", 0.0119], ["N", "6i", 0.1768, 0.8232, 0.6941]]}}, "values": {"formation_energy_eV_per_atom": -1.387, "energy_above_hull_meV_per_atom": 26, "cohesive_energy_eV_per_atom": 5.76, "band_gap_eV": 0.36, "gap_is_direct": false, "least_direct_gap_eV": 0.58, "density_g_per_cm3": 7.05, "volume_Å3_per_atom": 13.93, "magnetic_order": "antiferromagnetic", "kind_of_order_is_decided_in_this_method": false, "net_moment_μB_per_formula_unit": 0.0, "formation_energy_with_spin_orbit_eV_per_atom": -1.396, "band_gap_with_spin_orbit_eV": 0.27, "dimensions_of_bonding": 3, "is_polar": false, "nearest_neighbours_Å": {"P–N": 1.59, "La–N": 2.21, "Np–N": 2.21}, "neighbours": {"La1": "12 N (6 at 2.78 and 6 at 3.25 Å)", "La2": "10 N (1 at 2.21, 6 at 2.82 and 3 at 3.05 Å)", "Np": "6 N at 2.21 Å [NpN₆ octahedron, angles 85 to 95°]", "P": "4 N (1 at 1.59 and 3 at 1.66 Å)", "N1": "1 P at 1.59 Å and 4 La (1 at 2.21 and 3 at 3.25 Å)", "N2": "1 P at 1.66 Å, 1 Np at 2.21 Å and 4 La (1 at 2.78, 2 at 2.82 and 1 at 3.05 Å)"}, "shortest_distances_of_other_pairs_Å": {"La–P": 3.3, "La–Np": 3.49, "La–La": 3.97}, "lowest_mixture_of_other_formulas": [{"formula": "La2P3N7", "space_group": "C2/c", "share_of_atoms": 0.536, "formation_energy_eV_per_atom": -1.26, "structure_is_by_analogy": true}, {"formula": "La2NpN4", "space_group": "Pbam", "share_of_atoms": 0.312, "formation_energy_eV_per_atom": -1.592, "structure_is_from": "Alexandria"}, {"formula": "LaNpN3", "space_group": "Pnma", "share_of_atoms": 0.134, "formation_energy_eV_per_atom": -1.557, "structure_is_by_analogy": true}, {"formula": "LaP", "space_group": "Fm-3m", "share_of_atoms": 0.018, "formation_energy_eV_per_atom": -1.823, "structure_is_from": "the Materials Project"}], "energy_above_that_mixture_meV_per_atom": 26}, "notes_on_the_results": {"notes": ["Through its 12 N, La1 shares faces with 6 La and 2 Np, edges with 6 La and 6 P, and corners with 6 La. Through its 10 N, La2 shares faces with 6 La, 3 Np and 1 P, edges with 3 P, and corners with 9 La and 1 P. Through its 6 N, Np shares faces with 8 La, and corners with 6 P. Through its 4 N, P shares a face with 1 La, edges with 6 La, and corners with 1 La and 3 Np.", "The formation energy is relative to double hcp La, α-Np, black P (measured enthalpies usually start from red P or else from white P, which lies higher) and N₂ molecules.", "The magnetic order is undecided, since the lowest states are too close to rank with confidence.", "The gap depends on the order: in r²SCAN and on the same k-points, another state, with a net moment of 2.0 μB per formula unit, has a gap that is 0.07 eV narrower.", "Its gap is called direct or indirect in the zone of the magnetic cell, which is twice as large as the crystal's primitive cell and folds its bands. r²SCAN puts the filled 5f levels of neptunium too high and the empty ones too low, so the real gap may be much wider than r²SCAN's.", "A run with spin–orbit coupling can settle in several states, so it was started both afresh and from the saved density of a run without the coupling. The start from the density gives the values with the coupling, since it ended 87 meV per Np atom below the fresh start, which had a gap of 0.18 eV. These starts can't rule out a still lower state. Each run that read the density was on the DFT code, and its time includes a repeat of the run that saved it."]}, "run_times": {"relaxation_and_ground_state": ["The learned potential PET-OMat, first guess at the structure, which DFT may not use (14 atoms): 9 s on 4 vCPUs (AMD EPYC).", "r²SCAN single point, 6 runs: from 8 s (14 atoms, 72 k-points, light settings) to 52 s (14 atoms, 243 k-points, spin-polarised) on 4 vCPUs (Intel Xeon), summing to 2.8 min.", "r²SCAN single point, 10 runs (spin-polarised): from 11 s (28 atoms, 36 k-points, light settings) to 92 s (56 atoms, 36 k-points, light settings) on 16 vCPUs (Intel Xeon), summing to 5.6 min.", "r²SCAN relaxation (14 atoms, 108 k-points, spin-polarised, 7 steps): 41 s on 16 vCPUs (Intel Xeon).", "r²SCAN single point with band energies, 3 runs (28 atoms, spin-polarised): from 22 s (36 k-points, bands at 10 k-points) to 48 s (144 k-points, bands at 57 k-points) on 16 vCPUs (Intel Xeon), summing to 1.7 min.", "r²SCAN+SOC single point with band energies, 4 runs (28 atoms, 36 k-points): from 2.2 min (bands at 10 k-points) to 11 min (with a search for the band edges over many further k-points) on 16 vCPUs (Intel Xeon), summing to 26 min.", "Together these used 9.3 vCPU-hours."]}}